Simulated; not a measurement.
{"formula": "Cs2KSn2Cl7", "space_group": "I4/mmm", "property": "Bader charges", "method": {"name": "r²SCAN+rVV10, with Bader's analysis of the density", "program": "our DFT code", "known_error": "In our tests on over 100 crystals, our DFT code's and VASP's mean charges of an element differed by 0.01 e in the median, and by about 0.3 e at most, in perchlorates, where our DFT code's match a calculation with all the electrons."}, "notes": ["A Bader charge is not an oxidation state: in a salt it's usually smaller, and in an alloy it also counts how the atoms share the space.", "Our own script averages the atoms' charges, and gives any maximum of the density on a bond between two like atoms of a non-metal or metalloid to those atoms.", "The values leave out spin–orbit coupling.", "The remaining notes are on the crystal's structure and ground state.", "The gap of a halide in r²SCAN+rVV10 is typically 25 to 35% too narrow, by our tests.", "With spin–orbit coupling a gap in r²SCAN+rVV10 is usually too narrow, so it needn't be nearer the real one than the gap without."], "values": {"mean_charges_e": {"Cs": 0.88, "K": 0.92, "Sn": 1.33, "Cl": -0.76}, "mean_basin_volumes_Å3": {"Cs": 40.7, "K": 26.6, "Sn": 20.6, "Cl": 36.2}}, "structure": {"cell": {"a": 5.484, "c": 27.827}, "sites": [["Cs", "4e", 0, 0, 0.1792], ["K", "2a", 0, 0, 0], ["Sn", "4e", 0, 0, 0.4013], ["Cl", "2b", 0, 0, 0.5], ["Cl", "4e", 0, 0, 0.3006], ["Cl", "8g", 0, 0.5, 0.0906]], "relaxed_in": "r²SCAN+rVV10", "starting_structure": "a calculated one from the Alexandria database"}, "ground_state": {"method": "r²SCAN+rVV10", "program": "our DFT code", "energy_above_hull_meV_per_atom": 73, "magnetic_order": "none"}, "notes_on_the_results": {"notes": ["The basins leave out 4% of the cell, where the density is under 0.001 electrons per bohr³."]}, "run_times": {"this_property": ["Our DFT code, r²SCAN+rVV10 single point with Bader charges (12 atoms, 100 k-points): 12 s on 4 vCPUs (AMD EPYC)."]}}